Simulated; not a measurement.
{"formula": "SrGaNbO5", "space_group": "C2/c", "property": "infrared spectrum", "method": {"name": "r²SCAN, from the harmonic vibrations at Γ and the Born charges", "program": "dft", "known_error": "In our tests of r²SCAN on 200 measured infrared and Raman lines of 41 crystals, half of the frequencies were within 1.6% and nine in ten within 7%, soft ones worst, but no intensity was compared with a measurement."}, "notes": ["By symmetry, the optical modes are 9Ag + 12Bg, seen in Raman spectra alone; and 11Au + 13Bu, seen in infrared spectra alone.", "Only a few kinds of bond are examined in naming a mode's motion, so it may also stretch others.", "The lines are at their harmonic, transverse frequencies, and a negative one is imaginary. Stability away from Γ wasn't calculated. Intensities are areas, averaged over directions and for a mole of the formula as it's written. A relative one has the largest as 100, and is null where symmetry forbids the line. Brackets give the direction of the field that is absorbed. Only the main shares of the kinetic energy are given.", "The remaining notes are on the crystal's structure and ground state.", "In a wide-gap oxide of Ti, V, Nb, Ta, Mo or W, the gap in r²SCAN is typically 0 to 15% below the measured edge of absorption, by our tests."], "caution": "Some of these results are doubtful; see the notes after them.", "structure": {"cell": {"a": 6.91, "b": 9.245, "c": 7.484, "beta": 113.98}, "sites": [["Sr", "4e", 0, 0.3299, 0.25], ["Ga", "4e", 0, 0.6865, 0.25], ["Nb", "4a", 0, 0, 0], ["O", "4e", 0, 0.0617, 0.25], ["O", "8f", 0.0965, 0.2013, 0.6], ["O", "8f", 0.2003, 0.4401, 0.913]], "relaxed_in": "r²SCAN", "starting_structure": "a calculated one from the Alexandria database"}, "values": {"infrared_active_lines": 24, "strongest_line_cm-1": 498, "its_intensity_km_per_mol": 1596, "total_intensity_km_per_mol": 10705, "highest_polar_longitudinal_frequency_cm-1": 801, "lines": [{"frequency_cm-1": -23, "symmetry": "Bu (⊥ b)", "relative_intensity": 83, "raman_active": false, "kinetic_energy": "Nb 64%, O 22%"}, {"frequency_cm-1": 65, "symmetry": "Bg", "relative_intensity": null, "raman_active": true, "kinetic_energy": "Sr 85%"}, {"frequency_cm-1": 68, "symmetry": "Bu (⊥ b)", "relative_intensity": 2, "raman_active": false, "kinetic_energy": "Sr 64%, Nb 23%"}, {"frequency_cm-1": 98, "symmetry": "Bg", "relative_intensity": null, "raman_active": true, "kinetic_energy": "O 55%, Ga 37%"}, {"frequency_cm-1": 132, "symmetry": "Ag", "relative_intensity": null, "raman_active": true, "kinetic_energy": "Sr 55%, O 23%, Ga 22%"}, {"frequency_cm-1": 136, "symmetry": "Bu (⊥ b)", "relative_intensity": 7, "raman_active": false, "kinetic_energy": "Sr 35%, Ga 26%, Nb 21%"}, {"frequency_cm-1": 136, "symmetry": "Au (∥ b)", "relative_intensity": 0, "raman_active": false, "kinetic_energy": "Nb 44%, O 25%, Sr 20%"}, {"frequency_cm-1": 149, "symmetry": "Bg", "relative_intensity": null, "raman_active": true, "kinetic_energy": "Sr 66%, Ga 21%"}, {"frequency_cm-1": 163, "symmetry": "Bu (⊥ b)", "relative_intensity": 12, "raman_active": false, "kinetic_energy": "O 43%, Nb 21%, Ga 20%"}, {"frequency_cm-1": 182, "symmetry": "Bg", "relative_intensity": null, "raman_active": true, "kinetic_energy": "O 44%, Sr 33%, Ga 23%"}, {"frequency_cm-1": 189, "symmetry": "Au (∥ b)", "relative_intensity": 0, "raman_active": false, "kinetic_energy": "O 48%, Sr 30%"}, {"frequency_cm-1": 191, "symmetry": "Bu (⊥ b)", "relative_intensity": 6, "raman_active": false, "kinetic_energy": "O 64%, Sr 21%"}, {"frequency_cm-1": 198, "symmetry": "Ag", "relative_intensity": null, "raman_active": true, "kinetic_energy": "Ga 39%, Sr 36%, O 25%"}, {"frequency_cm-1": 218, "symmetry": "Bg", "relative_intensity": null, "raman_active": true, "kinetic_energy": "O 57%, Ga 37%"}, {"frequency_cm-1": 230, "symmetry": "Au (∥ b)", "relative_intensity": 27, "raman_active": false, "kinetic_energy": "O 48%, Nb 21%, Sr 19%"}, {"frequency_cm-1": 240, "symmetry": "Ag", "relative_intensity": null, "raman_active": true, "kinetic_energy": "O 87%"}, {"frequency_cm-1": 257, "symmetry": "Bu (⊥ b)", "relative_intensity": 98, "raman_active": false, "kinetic_energy": "O 74%"}, {"frequency_cm-1": 258, "symmetry": "Au (∥ b)", "relative_intensity": 0, "raman_active": false, "kinetic_energy": "O 49%, Nb 46%"}, {"frequency_cm-1": 264, "symmetry": "Bu (⊥ b)", "relative_intensity": 3, "raman_active": false, "kinetic_energy": "O 74%, Nb 19%"}, {"frequency_cm-1": 287, "symmetry": "Bg", "relative_intensity": null, "raman_active": true, "kinetic_energy": "O 57%, Ga 42%"}, {"frequency_cm-1": 296, "symmetry": "Au (∥ b)", "relative_intensity": 37, "raman_active": false, "kinetic_energy": "O 53%, Nb 42%"}, {"frequency_cm-1": 305, "symmetry": "Bu (⊥ b)", "relative_intensity": 14, "raman_active": false, "kinetic_energy": "O 66%, Nb 26%"}, {"frequency_cm-1": 325, "symmetry": "Ag", "relative_intensity": null, "raman_active": true, "kinetic_energy": "O 100%"}, {"frequency_cm-1": 353, "symmetry": "Bg", "relative_intensity": null, "raman_active": true, "kinetic_energy": "O 92%"}, {"frequency_cm-1": 354, "symmetry": "Bu (⊥ b)", "relative_intensity": 41, "raman_active": false, "kinetic_energy": "Nb 39%, O 34%, Ga 27%"}, {"frequency_cm-1": 362, "symmetry": "Au (∥ b)", "relative_intensity": 24, "raman_active": false, "kinetic_energy": "O 82%, Nb 18%"}, {"frequency_cm-1": 385, "symmetry": "Ag", "relative_intensity": null, "raman_active": true, "kinetic_energy": "O 75%, Ga 24%"}, {"frequency_cm-1": 387, "symmetry": "Au (∥ b)", "relative_intensity": 6, "raman_active": false, "kinetic_energy": "O 56%, Nb 28%"}, {"frequency_cm-1": 415, "symmetry": "Bg", "relative_intensity": null, "raman_active": true, "kinetic_energy": "O 88%"}, {"frequency_cm-1": 415, "symmetry": "Au (∥ b)", "relative_intensity": 10, "raman_active": false, "kinetic_energy": "O 72%, Nb 17%"}, {"frequency_cm-1": 419, "symmetry": "Bu (⊥ b)", "relative_intensity": 30, "raman_active": false, "kinetic_energy": "O 64%, Ga 23%", "motion": "stretches Nb–O"}, {"frequency_cm-1": 423, "symmetry": "Ag", "relative_intensity": null, "raman_active": true, "kinetic_energy": "O 98%"}, {"frequency_cm-1": 470, "symmetry": "Bg", "relative_intensity": null, "raman_active": true, "kinetic_energy": "O 91%"}, {"frequency_cm-1": 474, "symmetry": "Au (∥ b)", "relative_intensity": 11, "raman_active": false, "kinetic_energy": "O 56%, Nb 43%"}, {"frequency_cm-1": 488, "symmetry": "Ag", "relative_intensity": null, "raman_active": true, "kinetic_energy": "O 99%"}, {"frequency_cm-1": 498, "symmetry": "Bu (⊥ b)", "relative_intensity": 100, "raman_active": false, "kinetic_energy": "O 99%", "motion": "stretches Nb–O"}, {"frequency_cm-1": 573, "symmetry": "Bu (⊥ b)", "relative_intensity": 66, "raman_active": false, "kinetic_energy": "O 92%", "motion": "stretches Ga–O and Nb–O"}, {"frequency_cm-1": 599, "symmetry": "Au (∥ b)", "relative_intensity": 66, "raman_active": false, "kinetic_energy": "O 90%", "motion": "stretches Ga–O"}, {"frequency_cm-1": 623, "symmetry": "Bg", "relative_intensity": null, "raman_active": true, "kinetic_energy": "O 93%", "motion": "stretches Ga–O and Nb–O"}, {"frequency_cm-1": 636, "symmetry": "Bg", "relative_intensity": null, "raman_active": true, "kinetic_energy": "O 96%", "motion": "stretches Nb–O and Ga–O"}, {"frequency_cm-1": 642, "symmetry": "Bu (⊥ b)", "relative_intensity": 28, "raman_active": false, "kinetic_energy": "O 93%", "motion": "stretches Ga–O and Nb–O"}, {"frequency_cm-1": 645, "symmetry": "Ag", "relative_intensity": null, "raman_active": true, "kinetic_energy": "O 93%", "motion": "stretches Ga–O"}, {"frequency_cm-1": 763, "symmetry": "Au (∥ b)", "relative_intensity": 0, "raman_active": false, "kinetic_energy": "O 96%", "motion": "stretches Nb–O and Ga–O"}, {"frequency_cm-1": 816, "symmetry": "Ag", "relative_intensity": null, "raman_active": true, "kinetic_energy": "O 100%", "motion": "stretches Nb–O and Ga–O"}, {"frequency_cm-1": 884, "symmetry": "Bg", "relative_intensity": null, "raman_active": true, "kinetic_energy": "O 98%", "motion": "stretches Nb–O"}]}, "ground_state": {"method": "r²SCAN", "program": "dft", "energy_above_hull_meV_per_atom": 9, "magnetic_order": "none"}, "notes_on_the_results": {"notes": ["The second strongest line, at 257 cm⁻¹, is 98% as strong as the strongest, so a small error could make them change places.", "The Born charges, as means over directions and each element's atoms, are 2.50 for Sr, 3.24 for Ga, 7.26 for Nb and −2.60 for O. A line's dipole needn't follow from the mean Born charges, since their principal values run from 5.90 to 8.91 for Nb and from −6.58 to −1.08 for O."]}, "run_times": {"this_property": ["r²SCAN DFPT Γ-point phonons, permittivity and Born charges with their ground state (16 atoms, 45 k-points, further k-points of its own for the field's response): 22 s on 16 vCPUs (AMD EPYC).", "r²SCAN DFPT Γ-point phonons with their ground state (16 atoms, 180 k-points): 59 s on 16 vCPUs (AMD EPYC).", "Together these used 22 vCPU-minutes."]}}